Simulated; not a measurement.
{"formula": "Fr2GeCl4", "space_group": "I4/mmm", "property": "spin–orbit splittings at the band edges", "method": {"name": "r²SCAN with spin–orbit coupling", "program": "dft", "known_error": "In our tests on 11 semiconductors with no atom heavier than tellurium, r²SCAN's split-off energies were typically 5% under the measured ones (in Carrier and Wei, arXiv:cond-mat/0403409), while its gaps are usually too narrow, and its spin splittings have had only one test against measurement (Sakano et al., arXiv:1205.3005)."}, "notes": ["The bands, and so the gap, were made self-consistent with spin–orbit coupling, with no atom moved.", "The crystal has an inversion, which with time reversal keeps every level twofold, so no band's spins are split.", "Coordinates of k are in the reciprocal axes of the conventional cell.", "The remaining notes are on the crystal's structure and ground state.", "Nearly all the compounds of Fr from which the hull is built are copies of like elements' compounds, so a missing competing phase is likelier than usual.", "The gap of a halide in r²SCAN+rVV10 is typically 25 to 35% too narrow, by our tests."], "values": {"r²SCAN_gap_without_the_coupling_eV": 1.73, "r²SCAN_gap_with_the_coupling_eV": 1.67, "valence_top_at": "zone-boundary point k = (0.5, 0.5, 0)", "conduction_bottom_at": "zone-boundary point k = (0.5, 0.5, 0)", "valence_spin_splitting_meV": 0, "valence_spin_splitting_coefficient_α_eV_Å": 0, "conduction_spin_splitting_meV": 0, "conduction_spin_splitting_coefficient_α_eV_Å": 0}, "structure": {"cell": {"a": 5.253, "c": 17.363}, "sites": [["Fr", "4e", 0, 0, 0.3563], ["Ge", "2a", 0, 0, 0], ["Cl", "4c", 0, 0.5, 0], ["Cl", "4e", 0, 0, 0.1536]], "relaxed_in": "r²SCAN+rVV10", "starting_structure": "a guess, made by putting other elements into a structure that a learned potential had relaxed, and scaling its cell"}, "ground_state": {"method": "r²SCAN+rVV10", "program": "dft", "energy_above_hull_meV_per_atom": 25, "magnetic_order": "none"}, "notes_on_the_results": {"notes": ["Without the coupling, neither edge is a threefold level that lies clear of the other bands, so no split-off energy is given."]}, "run_times": {"this_property": ["r²SCAN single point, 2 runs (7 atoms): 5 s (36 k-points) and 13 s (147 k-points) on 4 vCPUs.", "r²SCAN single point with band energies, 4 runs (7 atoms, 36 k-points): from 5 s (bands at 5 k-points) to 20 s (bands at 51 k-points) on 4 vCPUs, summing to 47 s.", "r²SCAN+SOC single point with band energies (7 atoms, 36 k-points, with a search for the band edges over many further k-points): 85 s on 16 vCPUs (Intel Xeon).", "Together these used 27 vCPU-minutes."]}}